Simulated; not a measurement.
{"formula": "MoOF", "space_group": "P3m1", "property": "one free layer's structure and bands, and the energy to peel it off the crystal", "method": {"name": "r²SCAN+U+rVV10 (U = 2.7 eV on Mo)", "program": "our DFT code", "known_error": "Layers with moments or a Hubbard U are all but untested against measurement, and in our tests of r²SCAN+rVV10 on others its exfoliation energies lay within the wide scatter of measurements for three crystals and 35% under the one measurement for a fourth, the gaps of 11 monolayers were on average a fifth narrower than tunnelling spectra give on a substrate (which itself narrows them), and the ionisation energies of three dichalcogenides were within 0.15 eV of the usual values on a substrate, so that with the narrow gaps their affinities came out 0.4 to 0.6 eV too large, while wide-gap BN's ionisation energy was 1.5 eV too small."}, "notes": ["A layer's two faces differ, and the crystal's layers all point one way, so the free layer's energy includes that of the field across it, which the crystal lacks.", "Here k is in the reciprocal vectors of the layer's cell.", "The layer is polar, so its ionisation energies and affinities are for its lower face and then its upper one, by the heights in its structure.", "The layer's gap and levels depend on the Hubbard U, and on the program: in our tests on three such layers, two programs' gaps differed by 0.03 to 0.5 eV.", "The layer's values leave out spin–orbit coupling.", "The free layer keeps the order of spins that it has within the crystal, though the crystal as a whole is antiferromagnetic, and no other was tried.", "The shortest contact between the crystal's layers is O–F.", "The layer was relaxed with about 14 Å of vacuum between its images, keeping its symmetry, and wasn't tested for distortions or unstable vibrations. Its cell is converged to about 0.3% by its stress, with any steps made between relaxations in fixed cells.", "The space group and the ground state are the bulk crystal's, as are the sizes of the errors in the later notes, though their warnings about the method hold for the layer too.", "The remaining notes are on the crystal's structure and ground state.", "In r²SCAN+U, our DFT code puts Mo₂O₃, of which our lists have no measured sample, 0.2 eV per Mo below a mixture of Mo and MoO₂, with the metal at its fitted energy. VASP, whose U acts on other orbitals, puts it 0.1 eV above. So the energy of a reaction in which trivalent Mo changes its valence is unsure by a few tenths of an eV per Mo, which can bear on the energy above the hull.", "r²SCAN+U+rVV10 can choose the wrong magnetic order, or give one to a crystal that really has none."], "caution": "Some of these results are doubtful; see the notes after them.", "values": {"exfoliation_energy_meV_per_Å2": 27.3, "exfoliation_energy_meV_per_atom": 87, "exfoliation_energy_from_a_better_stacking_meV_per_Å2": 30.4, "layer_band_gap_eV": 3.07, "layer_gap_is_direct": false, "layer_least_direct_gap_within_one_spin_eV": 3.4, "layer_valence_top_at": "a point near k = (0.13, 0.08)", "layer_conduction_bottom_at": "M", "layer_ionisation_energy_eV": [6.32, 5.28], "layer_electron_affinity_eV": [3.25, 2.21], "layer_step_in_vacuum_level_eV": 1.04, "layer_magnetic_order": "ferromagnetic", "layer_net_moment_μB_per_formula_unit": 3.0, "layer_thickness_between_outermost_nuclei_Å": 1.87, "layer_strain_when_freed_percent": -0.5, "layer_spacing_in_the_crystal_Å": 3.98, "shortest_contact_between_layers_Å": 2.89}, "structure": {"free_layer": {"layer_group_in_its_standard_setting": "p3m1", "cell": {"a": 3.308, "b": 3.308, "gamma": 120.0}, "columns": ["element", "x", "y", "height_Å", "moment_within_its_sphere_μB"], "atoms": [["Mo", 0.0, 0.0, -0.159, 1.72], ["O", 0.3333, 0.6667, -0.937, 0.07], ["F", 0.6667, 0.3333, 0.937, 0.05]], "relaxed_in": "r²SCAN+U+rVV10 (U = 2.7 eV on Mo)"}, "bulk_crystal": {"cell": {"a": 3.326, "c": 3.976}, "sites": [["Mo", "1a", 0, 0, 0], ["O", "1b", "1/3", "2/3", 0.1972], ["F", "1c", "2/3", "1/3", 0.7397]], "relaxed_in": "r²SCAN+U+rVV10 (U = 2.7 eV on Mo)", "starting_structure": "a calculated one from the Alexandria database"}}, "ground_state": {"method": "r²SCAN+U+rVV10", "program": "our DFT code", "energy_above_hull_meV_per_atom": 191, "magnetic_order": "antiferromagnetic"}, "notes_on_the_results": {"notes": ["By an estimate from runs of rigid layers, the crystal would gain 3.1 meV/Å² by sliding its layers to another stacking.", "Where the edges lie is less sure than the gap, since other valleys may come close.", "The layer's gap in HSE06 isn't given, since that is set up only for a layer with a gap of its own whose two faces' vacuum levels differ by under 0.5 eV.", "The remaining notes are on the crystal's structure and ground state.", "Another structure of this formula, one built by analogy with a form of CrOF, in space group P2_1/c, lies 119 meV per atom below the crystal.", "A U works against bonds between atoms of Mo or W, and favours moments in their place. In this crystal, atoms of Mo or W have moments, and their polyhedra share edges or faces. Not all such neighbours really bond. But if these do, their moments, their couplings and the gap may be false, and a form with shorter bonds may be more stable. An oxide may also seem much more stable than it is: of 36 with such moments, the U lowered the energy above the hull in 28, and by over 100 meV per atom in 11.", "The gap in r²SCAN+U+rVV10 may be too narrow, but a U on Mo or W can also open a gap in a crystal that is really a metal."]}, "run_times": {"this_property": ["Our DFT code, r²SCAN+U+rVV10 single point, 7 runs (spin-polarised): from 7 s (3 atoms, 49 k-points, cell with vacuum) to 15 s (6 atoms, 196 k-points) on 4 vCPUs (AMD EPYC), summing to 70 s.", "Our DFT code, r²SCAN+U+rVV10 relaxation in a fixed cell, 3 runs (3 atoms, 49 k-points, spin-polarised, cell with vacuum, 5 steps): 10 to 11 s each on 4 vCPUs, summing to 32 s.", "Our DFT code, r²SCAN+U+rVV10 single point with band energies, 3 runs (3 atoms, 49 k-points, spin-polarised, cell with vacuum): from 10 s (bands at 21 k-points) to 17 s (bands at 40 k-points) on 4 vCPUs (AMD EPYC), summing to 42 s.", "Together these used 9.6 vCPU-minutes."]}}